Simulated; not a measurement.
{"formula": "Y3Co2Ga4", "space_group": "C2/m", "property": "Bader charges", "method": {"name": "r²SCAN, with Bader's analysis of the density", "program": "our DFT code", "known_error": "In our tests on over 100 crystals, our DFT code's and VASP's mean charges of an element differed by 0.01 e in the median, and by about 0.3 e at most, in perchlorates, where our DFT code's match a calculation with all the electrons."}, "notes": ["Sites are numbered by element in the order of the structure's list, and are given only where an element's atoms differ by 0.05 e or more.", "A Bader charge is not an oxidation state: in a salt it's usually smaller, and in an alloy it also counts how the atoms share the space.", "Our own script averages the atoms' charges, and gives any maximum of the density on a bond between two like atoms of a non-metal or metalloid to those atoms.", "Electrons between the atoms, as in an electride, count as an atom's unless the density has a maximum there.", "The remaining notes are on the crystal's structure and ground state.", "r²SCAN puts the magnetic metals Cr, Fe and Co too low in energy beside many of their compounds, so one that has been made can seem unstable, most of all where that element is among its competing phases.", "r²SCAN can give a metal moments that are too large, or that the real one lacks, and can choose the wrong order."], "caution": "The crystal's structure or ground state is in some doubt; see the notes after the results.", "structure": {"cell": {"a": 10.523, "b": 4.249, "c": 8.198, "beta": 106.82}, "sites": [["Y", "2a", 0, 0, 0], ["Y", "4i", 0.3717, 0, 0.3115], ["Co", "4i", 0.3175, 0, 0.647], ["Ga", "4i", 0.1013, 0, 0.4112], ["Ga", "4i", 0.28, 0, 0.9244]], "relaxed_in": "r²SCAN", "starting_structure": "a calculated one from the Open Quantum Materials Database"}, "values": {"mean_charges_e": {"Y": 1.64, "Co": -0.65, "Ga": -0.9}, "charges_of_unlike_sites_e": {"Ga1": -0.74, "Ga2": -1.07}, "mean_basin_volumes_Å3": {"Y": 16.3, "Co": 17.7, "Ga": 22.8}}, "ground_state": {"method": "r²SCAN", "program": "our DFT code", "energy_above_hull_meV_per_atom": 33, "magnetic_order": "antiferromagnetic"}, "notes_on_the_results": {"notes": ["The remaining notes are on the crystal's structure and ground state.", "In its magnetic order, a distortion shifts atoms by up to 0.03 Å, which is averaged out in the structure that is given."]}, "run_times": {"this_property": ["Our DFT code, r²SCAN single point with Bader charges (18 atoms, 240 k-points, spin-polarised): 4.7 min on 16 vCPUs (AMD EPYC)."]}}